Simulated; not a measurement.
{"step": "MoH2Cp2* → MoH2(Cp)* + (Cp)*", "covered_by": "CO*, 18 in the cell, or 10.3 a nm²", "abbreviations": {"Cp": "cyclopentadienyl, C5H5"}, "face": "Mo(110)", "about": "Part of a network of reactions for the thermal atomic layer deposition of Mo on itself. The slab was cut from the crystal at rev-vdW-DF2's lattice (a = 3.149 Å), and is 6.7 Å thick, with its lowest 50% of atoms held. In rev-vdW-DF2's tests of this slab with Cl, CO and an adatom, a finer k-mesh than the energies' moved an energy of adsorption by up to 0.03 eV (1.5%), a wider cell (where the site was the same) by 0.02 eV (0.8%), and more held layers by 0.02 eV (0.9%), where the percentages are of those energies' mean size. ", "method": "Plane-wave PAW DFT in our DFT code. rev-vdW-DF2 made the structures and vibrations, from starts that learned potentials proposed, and r²SCAN+rVV10, optB88-vdW and RPBE are single points on those structures. optB88-vdW is close kin to rev-vdW-DF2, so their agreement shows little. RPBE has no dispersion, so it binds large fragments too weakly, to the slab and to each other. A star marks what is adsorbed. Energies are electronic, with no zero-point energy unless they say so. PET-MAD ran with D3 dispersion. The slab is Mo100, with its lowest 50 atoms held, in a cell of 1.75 nm² by 27.5 Å, with a dipole correction. Its k-mesh is 2×2 shifted for structures and 3×3 for energies, which are extrapolated from a Gaussian smearing of 0.2 eV. Each energy had a search for lower electronic states. rev-vdW-DF2's also tested for a magnet, and the other methods have spin only where it found one. In a bond or a structure the slab's atoms are marked (s) and the layer's (l), and z is from the slab's highest atom under the layer alone. Atoms count as bonded within 1.22 times the sum of their covalent radii plus 0.1 Å, and hollows of different stacking aren't told apart. Wavenumbers are with the slab held still, so by the reduced mass the stretch of a bond to one of its atoms is too low, by up to about half where that atom is much the lighter. The layer is held still too, so the stretch of a heavy atom's bond to one of its light atoms can be several times too low. The layer's copies are spectators, and whatever the equation names is added to them. Every structure has that same count, which stay whole on the slab but are arranged anew, and its energy is taken against the layer alone, as its own search arranged it, which needn't be the lowest way. What is added can squeeze the spectators into the rest of a small cell, which can cost more than on a wide face at this coverage. Only a metal atom that is added, bare or in a complex, may bond to spectators, and not if one of its ligands is their like. Any other bond to one counts as another species, and so as another step. Whether such a layer would form, or last at a process's temperature, isn't tested here. Each reactant and product is at its lowest found, in a cell of its own with the whole layer. But MoH2Cp2* was sought by landing the free molecule, so a lower form may lie behind a barrier. A path may pass through such a form, and the values still count from the given one.", "the_layer_alone_in_rev-vdW-DF2": {"copies_by_their_bonds": {"C to 1 Mo": 10, "C to 3 Mo": 4, "C to 2 Mo": 3, "C to 3 Mo; O to 1 Mo": 1}}, "search": "The learned potential PET-MAD began 32 scans, tried tops in 64 further arrangements of the spectators, and refined the lowest. A further search put DFT's top on the clean face among the spectators. DFT tried only the lowest few paths, and a lower one may exist. Moves between sites, of the spectators too, are taken to be faster than the step.", "known_errors": ["Against 15 barriers of small molecules on Ru, Rh, Ir and NiAl, derived from measurements (three are those of functionals that match molecular beams, one of them RPBE), the mean absolute error was 0.41 eV (46% of the mean size) in rev-vdW-DF2, 0.50 (55%) in r²SCAN+rVV10, 0.35 (39%) in optB88-vdW and 0.16 (18%) in RPBE. On average rev-vdW-DF2 put the 7 from the gas 0.56 eV (77%) too low, the 5 splittings on the surface 0.29 eV (31%) too low and the 3 recombinations 0.28 eV (22%) too high. In rev-vdW-DF2, 29 differences between them of over 0.2 eV (0.87 on average) were 58% off, and 86% had the right sign. So rev-vdW-DF2 missed our pass mark (0.2 eV and 25%, with differences under 50% off and 85% right in sign). RPBE met it. Trends between faces are barely tested. No measured case had a halogen, a precursor or a large ligand, or was on Mo or a silicide.", "In all 26 whole reactions that were checked against tabulated enthalpies (of metal halides, carbonyls and RuO₄), all four methods put the way from the gaseous precursor to the film too far uphill, by a mean 1.6 to 1.9 eV a molecule (47% to 57% of the mean size). Their spread doesn't show this error, and how it's shared among the steps is unknown.", "That check is of clean faces. Among spectators only two values were checked, water's binding among O on Ru and CO's barrier to burning among O on Rh (with 0.44 of a layer, against the measured 0.5), and the mean absolute error was 0.18 eV (20% of the mean size) in rev-vdW-DF2, 0.33 (37%) in r²SCAN+rVV10, 0.18 (21%) in optB88-vdW and 0.27 (30%) in RPBE. These are too few for a pass.", "A lower arrangement may exist. A fragment that is no step's reactant has seldom had such a start.", "Of 161 random states and tops on covered faces, a search twice as long from another seed found one lower by over 0.1 eV for 29 (18%), by 1.12 eV at most, and only a higher one for 25. It found one for 1 of the 2 that had none.", "In 14 random cases with no spin in the narrower cells, VASP's r²SCAN+rVV10 gave the saddles' heights over their two ends within 0.008 eV of this program's on average (1.0% of their mean size), and 0.04 eV at worst."], "outcome": "The top is a saddle that was converged on DFT's forces, with a negative curvature along its mode. DFT relaxations from its two sides gave the structures before and after it. Those could stop at 0.05 eV/Å, so either may be a shelf and no true minimum.", "top_above_the_reactants_eV": {"covered": {"rev-vdW-DF2": 0.57, "r²SCAN+rVV10": 0.56, "optB88-vdW": 0.54, "RPBE": 0.52, "range": "0.05 eV, 9% of their mean size (0.03 eV without RPBE)"}, "clean": {"rev-vdW-DF2": 0.31, "r²SCAN+rVV10": 0.3, "optB88-vdW": 0.27, "RPBE": 0.18}}, "top_above_the_free_molecule_eV": {"covered": {"rev-vdW-DF2": -1.65, "r²SCAN+rVV10": -2.3, "optB88-vdW": -1.25, "RPBE": 2.88, "range": "5.18 eV, 256% of their mean size (1.05 eV without RPBE)", "signs": "differ, but only by RPBE's"}, "clean": {"rev-vdW-DF2": -4.31, "r²SCAN+rVV10": -4.72, "optB88-vdW": -4.15, "RPBE": -2.17}}, "rise_of_the_top_from_the_clean_face_eV": {"rev-vdW-DF2": 2.67, "r²SCAN+rVV10": 2.42, "optB88-vdW": 2.9, "RPBE": 5.04, "range": "2.62 eV, 80% of their mean size (0.48 eV without RPBE)", "signs": "agree"}, "rates": {"about": "By transition-state theory, at kT/h over the highest in free energy of the top and the two sides, with no tunnelling, diffusion or count of equivalent paths. Where two fragments meet, a constant is per site, and is to be multiplied by both coverages. The adsorbate's atoms vibrate harmonically on a rigid slab, with imaginary modes and those under 50 cm⁻¹ raised to that, which understates the entropy of what is loosely bound. They leave out the layer's own vibrations and the entropy of its arrangements. The products apart have no energy here, so no rise to them is counted.", "°C": [200, 300, 400], "forward": {"rev-vdW-DF2_zero_point_change_to_the_top_eV": 0.0, "rev-vdW-DF2_prefactor_over_the_top_at_300_°C_per_s": "7.6e+12", "log10_rate_constant_per_s": {"rev-vdW-DF2": [6.7, 7.8, 8.6], "r²SCAN+rVV10": [6.9, 7.9, 8.7], "optB88-vdW": [7.0, 8.1, 8.8], "RPBE": [7.2, 8.3, 9.0], "range": [0.5, 0.5, 0.4], "range_without_RPBE": [0.3, 0.3, 0.2]}}, "from_the_gas": {"about": "Of an ideal gas that is trapped at every collision, and then either leaves or takes this step, on 15 sites a nm². It assumes a free way to where the path begins, which may be a ready hole in the layer, so the real chance may be orders of magnitude lower.", "collisions_per_site_and_s_at_10_Pa": [5300.0, 4900.0, 4500.0], "log10_chance_per_collision_if_the_way_in_is_free": {"rev-vdW-DF2": [0.0, 0.0, 0.0], "r²SCAN+rVV10": [0.0, 0.0, 0.0], "optB88-vdW": [0.0, 0.0, 0.0], "RPBE": [-36.8, -31.5, -27.6], "range": [36.8, 31.5, 27.6], "range_without_RPBE": [0.0, 0.0, 0.0]}}}, "in_rev-vdW-DF2": {"apart": {"MoH2Cp2*": "Mo to 4 Mo; C to 1 Mo (×4); C to 2 Mo; H to 2 Mo (×2); Mo to a spectator's O; Mo to a spectator's C"}, "along_the_path": {"before": {"eV_against_the_top_on_the_structures_mesh": -0.56, "parting_Mo1–C8_Å": 2.42, "bonded": "Mo to 4 Mo; C to 1 Mo (×4); C to 2 Mo; H to 2 Mo; H to 1 Mo; Mo to a spectator's O"}, "top": {"eV_against_the_top_on_the_structures_mesh": 0.0, "parting_Mo1–C8_Å": 2.51, "bonded": "Mo to 4 Mo; C to 1 Mo (×3); C to 2 Mo (×2); H to 1 Mo (×2)"}, "after": {"eV_against_the_top_on_the_structures_mesh": -1.18, "parting_Mo1–C8_Å": 3.31, "bonded": "Mo to 4 Mo; C to 1 Mo (×3); C to 3 Mo; C to 2 Mo; H to 1 Mo; H to 2 Mo; Mo to a spectator's C"}}, "at_the_top": {"bonds_to_the_slab_Å": {"Mo1–Mo(s)": [2.77, 2.82, 3.09, 3.17], "C2–Mo(s)": [2.24], "C4–Mo(s)": [2.41, 2.66], "C6–Mo(s)": [2.29, 2.42], "C8–Mo(s)": [2.14], "C10–Mo(s)": [2.57], "H22–Mo(s)": [1.91], "H23–Mo(s)": [1.89]}, "own_bonds_Å": {"C2–C4": 1.46, "C4–C6": 1.5, "Mo1–C8": 2.51, "C6–C8": 1.51, "Mo1–H9": 2.11, "C2–C10": 1.42, "C8–C10": 1.47, "Mo1–C12": 2.35, "Mo1–C14": 2.37, "C12–C14": 1.44, "Mo1–C16": 2.4, "C14–C16": 1.42, "Mo1–C18": 2.39, "C16–C18": 1.43, "Mo1–C20": 2.37, "C12–C20": 1.42, "C18–C20": 1.42, "Mo1–H22": 1.87, "Mo1–H23": 1.74}, "bader_charge_e": -0.49, "bader_charges_e": {"Mo1": 1.04, "C2": -0.18, "C4": -0.3, "C6": -0.31, "C8": -0.35, "C10": -0.17, "C12": -0.15, "C14": -0.13, "C16": -0.1, "C18": -0.11, "C20": -0.1}, "work_function_eV": {"the_layer_alone": 6.61, "with_it": 5.74}, "wavenumbers_cm-1": "45 76 109 128 135 144 164 199 224 235 283 287 294 323 411 461 490 512 540 568 576 695 726 773 786 815 820 821 828 836 853 867 914 920 933 935 945 995 1003 1011 1031 1044 1057 1059 1062 1113 1127 1191 1208 1234 1248 1288 1311 1353 1358 1361 1408 1423 1713 2760 3064 3074 3133 3146 3150 3153 3159 3177 3184", "to_the_nearest_spectators_Å": ["H5–O(l) 2.08", "H23–C(l) 2.17", "H3–O(l) 2.22"], "structure_Å": "Mo1 0.00 0.00 2.24; C2 -4.44 1.77 2.23; H3 -5.38 1.69 2.78; C4 -3.82 3.06 1.94; H5 -4.23 3.93 2.47; C6 -2.34 2.84 1.91; H7 -1.70 3.53 2.46; C8 -2.11 1.37 2.18; H9 -1.47 1.25 3.09; C10 -3.45 0.77 2.24; H11 -3.63 -0.19 2.72; C12 0.05 0.62 4.52; H13 -0.24 1.61 4.85; C14 -0.81 -0.53 4.41; H15 -1.88 -0.57 4.61; C16 -0.02 -1.63 4.00; H17 -0.37 -2.64 3.84; C18 1.33 -1.17 3.85; H19 2.18 -1.79 3.57; C20 1.36 0.22 4.16; H21 2.24 0.86 4.14; H22 0.15 -1.66 1.40; H23 0.83 1.47 1.85; Mo(s) -1.84 1.37 0.06; Mo(s) -0.99 -1.20 -0.05; Mo(s) 0.82 1.43 -0.05; Mo(s) 1.76 -1.15 -0.01; Mo(s) -4.60 1.39 0.03; Mo(s) -2.79 3.88 -0.08; O(l) -5.31 5.68 2.78; C(l) 0.76 3.63 1.80; O(l) -6.89 3.32 2.74"}}, "notes": ["In RPBE the reactant lies above the free molecule at this structure, so barriers and rates from that state mean little there."], "doubts": ["The barrier to getting through the layer from the gas has no estimate here, and may be what limits this step.", "Some of these results are doubtful; see the notes after them."], "notes_on_the_results": {"doubts": ["MoH2Cp2* has a ring that lies on the surface, and holds its Mo by only one carbon, so it's well on the way to splitting.", "In rev-vdW-DF2 1 of 6 starts of MoH2Cp2* didn't stay as they were. The lowest of those became MoHCp2* + H*, 1.63 eV above the given state, which may be short-lived.", "MoH2Cp2* on the clean face has a ring that lies on the slab, and holds its Mo by only one carbon, so it's well on the way to splitting.", "In rev-vdW-DF2 2 of 5 starts of MoH2Cp2* on the clean face didn't stay as they were. The lowest of those became MoH2(cyclo[CCHCHCHCH])(Cp)* + H*, 0.69 eV below the given state, which may be short-lived.", "On PET-MAD 19 of 64 starts of MoH2Cp2* on the clean face broke up, so it may split as it lands. Its state is only the lowest that stayed whole.", "On a rigid slab the saddle has no imaginary mode, so its lowest one is left out of the rates."]}, "run_times": ["a search for a fragment's layers with the learned potential PET-MAD (166 atoms): 9,360 s on 16 vCPUs (AMD EPYC).", "anneals by molecular dynamics, and relaxations with a learned potential, and not DFT (136 atoms): 64 s on one shared H100.", "relaxations with a learned potential, and not DFT (136 atoms): 2 s on one shared H100.", "rev-vdW-DF2 relaxation of a slab in our DFT code, 4 runs (136 atoms): 453 to 2,226 s each on 16 vCPUs (AMD EPYC, Intel Xeon).", "rev-vdW-DF2 single point on a slab in our DFT code, with a search for lower electronic states, 2 runs (136 atoms): 81 to 1,558 s each on 16 vCPUs (Intel Xeon).", "a search for a fragment's poses with the learned potential PET-MAD (123 atoms): 732 s on 16 vCPUs (AMD EPYC).", "a search for a step's saddles with the learned potential PET-MAD, 3 runs (123 to 159 atoms): 3,076 to 5,464 s each on 16 vCPUs (AMD EPYC).", "a search for a fragment's poses among spectators with the learned potential PET-MAD (159 atoms): 1,903 s on 16 vCPUs (AMD EPYC).", "rev-vdW-DF2 search for a saddle and its ends in our DFT code, with the learned potential PET-MAD choosing the steps, 3 runs (159 atoms): 2,313 to 5,343 s each on 16 vCPUs (AMD EPYC, Intel Xeon).", "a run of our DFT code that needed more memory, 2 runs (136 to 159 atoms): 254 to 554 s each on 16 vCPUs (AMD EPYC, Intel Xeon).", "rev-vdW-DF2 single point on a slab in our DFT code, with a search for lower electronic states, 2 runs (136 to 159 atoms): 413 to 477 s each on 32 vCPUs (Intel Xeon).", "r²SCAN+rVV10 single point on a slab in our DFT code, with a search for lower electronic states, 2 runs (136 to 159 atoms): 578 to 867 s each on 16 vCPUs (Intel Xeon).", "optB88-vdW single point on a slab in our DFT code, with a search for lower electronic states, 2 runs (136 to 159 atoms): 130 to 201 s each on 16 vCPUs (AMD EPYC, Intel Xeon).", "RPBE single point on a slab in our DFT code, with a search for lower electronic states, 2 runs (136 to 159 atoms): 124 to 311 s each on 16 vCPUs (AMD EPYC, Intel Xeon).", "rev-vdW-DF2 force constants of an adsorbate by finite differences in our DFT code, 4 runs (159 atoms): 1,813 to 3,763 s each on 16 vCPUs (AMD EPYC, Intel Xeon)."]}